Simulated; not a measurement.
{"formula": "SrCa3Hf4O12", "space_group": "Pm", "property": "Seebeck coefficient against doping and temperature", "of": {"carriers": "electrons"}, "method": {"name": "Boltzmann equation at a constant relaxation time, on HSE06's bands with spin–orbit coupling, as our own script fitted them to its levels and r²SCAN's", "program": "The DFT code and BoltzTraP2 26.3.1", "known_error": "In our only tests with gaps over 1 eV in r²SCAN, on three oxides and TiCoSb, whose gaps reach 2.2 eV, it fell short of all 14 measured coefficients, typically by a third. Our checks add no k-points between the lines that a note describes, so a value can occasionally be off by several times what they show, above all where many bands cross near an edge, as in a supercell."}, "notes": ["Each mass is that of one parabolic band with as many electrons and the same conductivity or Seebeck coefficient.", "The values without an axis are for grains of all orientations side by side. In so low a symmetry the axes are the conductivity's principal ones, which are found anew at each doping and temperature.", "While one sign of carrier conducts, the coefficient depends on how the relaxation time changes with energy, and not on its length. The second set of values has scattering in proportion to the density of states, which in doped crystals missed measurements by more, nearly always falling short, and sometimes had the wrong sign.", "Doping only moves the Fermi level in the static crystal's bands, which is crude at 10²¹ per cm³. Phonon drag and polarons are left out, and whether the crystal can be so doped or so heated isn't calculated.", "The remaining notes are on the crystal's structure and ground state.", "The gap in r²SCAN is typically 20 to 30% too narrow, by our tests."], "structure": {"cell": {"a": 5.61, "b": 8.022, "c": 5.752, "beta": 89.91}, "sites": [["Sr", "1a", -0.0015, 0, -0.0039], ["Ca", "1a", 0.4754, 0, 0.5063], ["Ca", "1b", 0.4986, 0.5, 0.415], ["Ca", "1b", 0.9782, 0.5, 0.9064], ["Hf", "2c", 0.4884, 0.2531, 0.9591], ["Hf", "2c", 0.9896, 0.2522, 0.4565], ["O", "1a", 0.5664, 0, 0.9201], ["O", "1a", 0.8894, 0, 0.4405], ["O", "1b", 0.0891, 0.5, 0.4894], ["O", "1b", 0.3858, 0.5, 1.0015], ["O", "2c", 0.1965, 0.2093, 0.7491], ["O", "2c", 0.2914, 0.1982, 0.2582], ["O", "2c", 0.6947, 0.3063, 0.6648], ["O", "2c", 0.7904, 0.3024, 0.1591]], "relaxed_in": "r²SCAN", "starting_structure": "a calculated one from the Materials Project"}, "values": {"net_doping_per_cm3": [1e+18, 1e+19, 1e+20, 1e+21], "seebeck_coefficient_microvolt_per_K": {"300 K": [-480, -286, -124, -54], "600 K": [-601, -404, -224, -102], "900 K": [-681, -483, -294, -140]}, "seebeck_coefficient_with_scattering_by_density_of_states_microvolt_per_K": {"300 K": [-427, -232, -65, -20], "600 K": [-516, -319, -137, -39], "900 K": [-580, -383, -194, -64]}, "seebeck_coefficient_by_axis_microvolt_per_K": {"best conducting": {"300 K": [-480, -284, -126, -46], "600 K": [-597, -401, -218, -105], "900 K": [-668, -471, -292, -143]}, "second": {"300 K": [-482, -287, -119, -56], "600 K": [-596, -399, -219, -87], "900 K": [-678, -481, -280, -122]}, "third": {"300 K": [-479, -284, -129, -64], "600 K": [-619, -423, -246, -120], "900 K": [-711, -514, -324, -164]}}, "conductivity_over_relaxation_time_1e18_per_ohm_m_s": {"300 K": [0.034, 0.33, 3.2, 28], "600 K": [0.031, 0.31, 3.0, 27], "900 K": [0.029, 0.29, 2.9, 26]}, "conductivity_over_relaxation_time_by_axis_1e18_per_ohm_m_s": {"best conducting": {"300 K": [0.042, 0.42, 4.0, 33], "600 K": [0.039, 0.39, 3.7, 32], "900 K": [0.035, 0.35, 3.4, 31]}, "second": {"300 K": [0.042, 0.41, 3.9, 32], "600 K": [0.038, 0.38, 3.6, 31], "900 K": [0.035, 0.35, 3.4, 28]}, "third": {"300 K": [0.017, 0.17, 1.6, 19], "600 K": [0.016, 0.16, 1.6, 19], "900 K": [0.017, 0.17, 1.8, 19]}}, "fermi_level_above_the_conduction_band_bottom_eV": {"300 K": [-0.08, -0.02, 0.08, 0.28], "600 K": [-0.22, -0.1, 0.04, 0.26], "900 K": [-0.39, -0.21, -0.02, 0.23]}, "conductivity_mass_in_electron_masses": {"300 K": [0.84, 0.84, 0.89, 1.0], "600 K": [0.91, 0.91, 0.94, 1.0], "900 K": [0.97, 0.97, 0.99, 1.1]}, "seebeck_mass_in_electron_masses": {"300 K": [0.9, 0.91, 1.0, 1.8], "600 K": [1.1, 1.2, 1.3, 1.8], "900 K": [1.4, 1.4, 1.5, 1.9]}, "highest_power_factor_over_relaxation_time_1e10_W_per_m_K2_s": {"300 K": 8.1, "600 K": 28, "900 K": 52}, "doping_at_that_power_factor_per_cm3": {"300 K": 1e+21, "600 K": 1e+21, "900 K": 1e+21}, "seebeck_coefficient_at_that_power_factor_microvolt_per_K": {"300 K": -54, "600 K": -102, "900 K": -140}, "with_a_coefficient_of_at_least_100_microvolt_per_K": {"highest_power_factor_over_relaxation_time_1e10_W_per_m_K2_s": {"300 K": 5.5}, "doping_at_that_power_factor_per_cm3": {"300 K": 2e+20}, "seebeck_coefficient_at_that_power_factor_microvolt_per_K": {"300 K": -100}}, "gap_of_these_bands_eV": 5.99}, "ground_state": {"method": "r²SCAN", "program": "dft", "energy_above_hull_meV_per_atom": 8, "magnetic_order": "none"}, "notes_on_the_results": {"notes": ["The bands are r²SCAN's, corrected by a fit to HSE06's own levels at 39 k-points. Near the edges the fit misses a point that is left out of it by about 6 meV, on average.", "The bands have a gap of 5.99 eV, against a gap of 4.89 eV in r²SCAN with spin–orbit coupling.", "Within 0.3 eV of their bottom, the conduction bands have minima at Γ (one valley) and at Γ (one valley, 0.13 eV higher).", "The sums count the calculated bands' states within 1.2 eV of the band edges, with BoltzTraP2's limit on the Fermi function's argument (fd._FD_XMAX) set to 60. For the second set, our script finds the mean squared velocity at each energy in bins of 0.005 meV, on up to eight randomly shifted k-meshes.", "BoltzTraP2 interpolated the bands from 679 k-points that symmetry leaves distinct, and misses further points near the edges by about 1 meV. The crystal's lattice planes lie up to 8.0 Å apart, so each k-point near a band edge was put on a line of 12 across the zone, at right angles to those planes. As a check, the sums were repeated with lines of half as many, and with a Fourier series that is smoother from one line to the next, each time with other random shifts. That changes the given tables of Seebeck coefficients and conductivities by 2% or less, with a coefficient's size taken as at least 86 μV/K and at most 500.", "The highest power factor is sought among the dopings of 10¹⁷ to 10²¹ per cm³ that give the coefficient the carriers' own sign, and leave the Fermi level within 0.5 eV of the gap. At 300, 600 and 900 K it is still rising at one of those limits. At 300 K its coefficient is under 100 μV/K in size, so the carriers' own conduction of heat would leave a poor thermoelectric."]}, "run_times": {"this_property": ["r²SCAN+SOC single point with band energies, 6 runs (20 atoms, 36 k-points): from 23 s (bands at 4 k-points) to 98 s (bands at 62 k-points) on 16 vCPUs (Intel Xeon), summing to 6.5 min.", "Gaussian-process model of a hybrid's correction to the bands, 3 runs: 1 to 2 s each on 4 vCPUs (AMD EPYC), summing to 5 s.", "HSE06+SOC single point with band energies, 4 runs (20 atoms, 16 k-points, light settings): from 63 s (bands at 6 k-points) to 4.1 min (bands at 9 k-points) on 32 vCPUs, summing to 9.7 min.", "r²SCAN+SOC single point with band energies, 7 runs (20 atoms, 36 k-points): from 92 s to 9.4 min (both of those: bands at 71 k-points) on 16 vCPUs (Intel Xeon), summing to 25 min.", "BoltzTraP2, band interpolation and Boltzmann transport, 3 runs (20 atoms, 44 bands): from 64 s (422 irreducible k-points) to 76 s (679 irreducible k-points) on 4 vCPUs (Intel Xeon), summing to 3.5 min.", "BoltzTraP2, band interpolation and search for valleys (20 atoms, 44 bands, 186 irreducible k-points): 5 s on 4 vCPUs (Intel Xeon).", "Together these used 14 vCPU-hours."]}}